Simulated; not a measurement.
{"what": "The passage of one Xe atom from the gas through monolayer h-BN with a 16-atom hole (four rings, fused as in pyrene) whose 10 rim atoms each carry one H.", "series": ["Gases through monolayer h-BN with a 16-atom hole (four rings, fused as in pyrene) whose 10 rim atoms each carry one H (the gas changes)", "Xe through openings in monolayer h-BN (the opening changes)", "Xe through sheets with a 16-atom hole (four rings, fused as in pyrene) whose 10 rim atoms each carry one H (the sheet changes)"], "method": "Plane-wave PAW DFT in VASP 6.6.1, with Gaussian smearing of 0.01 eV, and a correction of the energy for the cell's dipole. Structures, and every value that names no other method, are from r²SCAN+rVV10 on Γ alone, at its own lattice constant. Structures, paths and vibrations are on quicker settings (450 eV, coarser grids and softer datasets), and the values under energies are single points at 500 eV. At each minimum and top the next lower total moment was tried too. So was the next higher, if the free guest and the empty sheet have that much, if moments were opposed, or if the gap for turning a spin was under 1.2 eV. Where a low-lying state had two or more unpaired electrons on separate atoms, one start with those opposed was tried as well. The values of HSE06+D3(BJ), rev-vdW-DF2, RPBE+D3(0) are single points at those structures, from r²SCAN+rVV10's lowest spin state and any of another total within 0.4 eV, and not their own minima or saddles. D3 is added by the library dftd3, with no three-body term. The periodic cell is neutral, with one guest, and the sheet free-standing, with no substrate or field. Spin is collinear, with no spin–orbit coupling. Energies are static, with no zero-point or thermal terms, except where they say so.", "search": "The learned potential PET-MAD-S 1.6 proposed the structures. It relaxed the gas from 36 random places and turns within the sheet, each at a fixed height and within 4.2 Å of the defect's middle, and from ten above it. From 1 of the lowest of those in which the gas and the sheet stayed whole, it pulled the gas out to both sides, which gave 1 whole way through. r²SCAN+rVV10 followed the lowest from end to end, by our own optimiser: each image was relaxed across the path, with a spring to its proposed place, and the saddles of any highest humps were then converged with no spring. A saddle's order was tested only in the gas's own vibrations. Minima were relaxed in r²SCAN+rVV10 with every atom free and the cell fixed. No way was tried on which the gas comes out in pieces or changes atoms with the sheet, and reactions weren't searched for, so a lower route or minimum may exist.", "lab_check": "This kind missed four of its five marks against measurements, in r²SCAN+rVV10, one of them only for want of two rates. The barriers out of bilayer silica's cage for Ar, Kr and Xe are 1% under, 11% over and 22% over those that we infer from release temperatures on Ru (Zhong et al., Adv. Funct. Mater. 29, 1806583), so their rise from Ar to Xe is 57% too steep. Ten wells on graphene are 19% deeper in all than values scaled from graphite's, and neon's twice as deep. Three wells' heights are within 4%. Of twelve measured limits on rates through perfect sheets, ten are met, and for two we have no rate. We found no measured barrier for a known vacancy, boundary or hole, so those are unchecked.", "known_errors": "The search can miss a lower path or minimum. Eight random cases were searched again, harder and from another seed: seven gave the same within 2 meV, and one a top 16% higher. In cells 1.8 times as large, three cases on graphene and h-BN had tops and wells within 7%. The other functionals are at the main one's lattice constant, so part of their spread is strain. In graphene and h-BN, RPBE gains about 0.8 eV for each Å by which the sheet's bonds lengthen in all, which can be most of a low barrier, and rev-vdW-DF2 a third of that. On the chalcogenides that turns the relaxations' noise into up to 0.01 eV, or all of helium's well. ", "definitions": "Energies count from the free, relaxed gas and the empty sheet, unless they say otherwise. The path runs from above the sheet to below it. A height is that of the gas's centre of mass over the sheet's middle plane, as that lies about the opening. A well is a minimum in which the gas is whole, and none of its atoms lies within 1.2 times their covalent radii's sum of one of the sheet's. A minimum that fails that test counts as bonded, but for a noble gas's. The energy that is simply called the well's is that of the lowest before the path's first hump, or where the faces are alike or, as here, a flat sheet buckles by under 0.3 Å, of any deeper one after its last, whose mirror image would come first. One within the opening is any between the first and last humps, and can lie outside the sheet. The contacts are the shortest, and the tightest for the atoms' covalent radii, and needn't be whole shells. An element's widening is the mean move, away from the gas and within the sheet's plane, of its atom that is nearest to the gas and any up to 0.3 Å further.", "empty_sheet": {"cell": "B56N56H10", "lattice_constant_A": 2.498, "faces_are_alike": false, "widest_straight_channel_radius_to_the_nuclei_A": 2.97, "buckling_A": 0.24, "cell_moment_muB": 0, "gap_between_the_cells_levels_at_Γ_eV": {"r²SCAN+rVV10": 5.06, "HSE06+D3(BJ)": 5.79}, "about": "This is the lowest form that was found from starts near the plain cut. One whose atoms have hopped to other sites could be lower.", "largest_move_as_the_opening_relaxed_A": 0.46}, "free_gas": {"moment_muB": 0}, "outcome": "In r²SCAN+rVV10 the top lies under the free gas, so it's a barrier only to a molecule that has settled in a well.", "energies": {"top_over_the_free_gas_eV": {"r²SCAN+rVV10": -0.136, "HSE06+D3(BJ)": -0.173, "rev-vdW-DF2": -0.091, "RPBE+D3(0)": -0.116}, "well_over_the_free_gas_eV": {"r²SCAN+rVV10": -0.179, "HSE06+D3(BJ)": -0.212, "rev-vdW-DF2": -0.161, "RPBE+D3(0)": -0.182}, "top_over_the_well_eV": {"r²SCAN+rVV10": 0.043, "HSE06+D3(BJ)": 0.04, "rev-vdW-DF2": 0.07, "RPBE+D3(0)": 0.065}}, "agreement": {"top_over_the_free_gas": "The 4 functionals span 0.082 eV (60% of r²SCAN+rVV10's value), and agree on the sign.", "well_over_the_free_gas": "The 4 functionals span 0.051 eV (28% of r²SCAN+rVV10's value), and agree on the sign."}, "the_gas's_vibrations_per_cm": {"about": "Harmonic, with the sheet held still, and negative where imaginary. Those under about 100 are within the noise.", "at_the_top": [46, 62], "along_the_path": 26}, "what_zero_point_energy_would_add_to_the_top_eV": 0.007, "well_before_the_top": {"height_A": 1.47, "from_the_axis_A": 0.78, "closest_contacts_A": ["Xe to H 3.29", "Xe to H 3.30", "Xe to H 3.31", "Xe to H 3.33", "Xe to H 3.48", "Xe to H 3.50"], "bader_charge_e": 0.01, "largest_move_of_a_sheet_atom_A": 0.11, "cell_moment_muB": 0, "gap_between_the_cells_levels_at_Γ_eV": {"r²SCAN+rVV10": 5.04, "HSE06+D3(BJ)": 5.78}}, "top_of_the_path": {"height_A": 0.01, "from_the_axis_A": 0.53, "closest_contacts_A": ["Xe to H 2.95", "Xe to H 2.96", "Xe to H 3.07", "Xe to H 3.08", "Xe to H 3.09", "Xe to H 3.09"], "bader_charge_e": 0.03, "widening_A": {"H": 0.01}, "largest_move_of_a_sheet_atom_A": 0.11, "cell_moment_muB": 0, "gap_between_the_cells_levels_at_Γ_eV": {"r²SCAN+rVV10": 5.04, "HSE06+D3(BJ)": 5.77}, "energy_of_deforming_the_sheet_alone_eV": 0.0}, "path": {"about": "In r²SCAN+rVV10 on the quicker settings, with the smearing's entropy. Here energies count from the first image, in which the gas is already near the sheet, at about -0.09 eV from the free gas. The images include the saddles that were climbed. The others are only roughly relaxed, on springs, and can lie a few per cent over those. Of two humps that mirror each other only one was climbed.", "images_height_A": [3.09, 2.57, 2.04, 1.51, 0.99, 0.48, 0.01, -0.57, -1.1, -1.62, -2.14, -2.66, -3.19], "images_eV": [0.0, -0.03, -0.07, -0.09, -0.08, -0.06, -0.05, -0.06, -0.08, -0.09, -0.06, -0.03, 0.0], "saddles": [{"height_A": 0.01, "eV": -0.05}]}, "structures": {"about": "Cartesian positions in Å, from r²SCAN+rVV10, of the guest and then of 30 of the sheet's atoms about its way.", "cell": [[19.986, 0.0, 0.0], [-9.993, 17.309, 0.0], [0.0, 0.0, 14.0]], "empty": ["B -3.12 4.69 -0.12", "N -1.87 4.02 -0.13", "B 1.87 -3.99 0.07", "B -0.62 4.70 -0.08", "N 0.62 4.01 -0.06", "N 4.42 -2.55 0.09", "B 4.39 0.38 0.07", "B 3.15 2.53 0.04", "N 4.39 1.81 0.06", "B 1.87 4.68 -0.01", "N 3.13 3.95 0.02", "B -5.62 0.36 -0.08", "N -4.41 -0.39 -0.07", "B -3.12 -3.96 0.03", "N -1.86 -4.69 0.05", "B -4.38 -1.81 -0.02", "N -3.16 -2.55 0.01", "B -4.40 2.54 -0.15", "B -0.61 -3.99 0.06", "N 0.63 -4.70 0.06", "H -0.56 -2.80 0.08", "H -2.29 -2.05 0.00", "H -3.54 0.11 -0.08", "H -3.37 1.94 -0.19", "H -1.87 3.01 -0.14", "H 0.63 3.00 -0.07", "H 2.14 1.89 0.06", "H 3.33 -0.18 0.09", "H 3.55 -2.05 0.09", "H 1.82 -2.79 0.09"], "well_before_the_top": ["Xe -0.65 0.42 1.45", "B -3.12 4.69 -0.19", "N -1.87 4.02 -0.22", "B 1.87 -3.99 0.10", "B -0.62 4.70 -0.16", "N 0.62 4.01 -0.15", "N 4.42 -2.55 0.09", "B 4.39 0.38 0.05", "B 3.15 2.53 -0.01", "N 4.39 1.81 0.03", "B 1.87 4.68 -0.07", "N 3.13 3.95 -0.02", "B -5.62 0.36 -0.09", "N -4.41 -0.39 -0.07", "B -3.12 -3.96 0.04", "N -1.86 -4.69 0.06", "B -4.38 -1.81 -0.02", "N -3.16 -2.55 0.00", "B -4.40 2.54 -0.21", "B -0.61 -3.99 0.08", "N 0.63 -4.71 0.09", "H -0.56 -2.80 0.08", "H -2.29 -2.04 -0.01", "H -3.54 0.11 -0.10", "H -3.37 1.94 -0.29", "H -1.87 3.01 -0.26", "H 0.63 3.01 -0.18", "H 2.14 1.89 -0.02", "H 3.33 -0.18 0.06", "H 3.55 -2.05 0.10", "H 1.82 -2.79 0.11"], "top_of_the_path": ["Xe -0.46 0.26 0.01", "B -3.12 4.69 -0.15", "N -1.87 4.02 -0.18", "B 1.87 -3.99 0.14", "B -0.62 4.70 -0.14", "N 0.63 4.02 -0.13", "N 4.42 -2.55 0.11", "B 4.39 0.38 0.06", "B 3.15 2.53 -0.01", "N 4.39 1.81 0.02", "B 1.88 4.69 -0.07", "N 3.13 3.96 -0.04", "B -5.62 0.36 -0.07", "N -4.41 -0.39 -0.06", "B -3.12 -3.97 0.06", "N -1.86 -4.69 0.09", "B -4.38 -1.81 -0.01", "N -3.16 -2.55 0.03", "B -4.40 2.54 -0.15", "B -0.62 -4.00 0.14", "N 0.63 -4.71 0.13", "H -0.57 -2.81 0.19", "H -2.29 -2.05 0.02", "H -3.54 0.11 -0.07", "H -3.37 1.94 -0.20", "H -1.87 3.01 -0.21", "H 0.63 3.01 -0.16", "H 2.14 1.90 0.00", "H 3.33 -0.17 0.07", "H 3.55 -2.05 0.12", "H 1.82 -2.80 0.19"]}, "run_times": ["r²SCAN+rVV10 relaxations of the perfect sheet's unit in VASP, at eight lattice constants (2 atoms): 412 s on 8 vCPUs (AMD EPYC).", "starting structures, relaxed by the learned potential PET-MAD-S 1.6, 2 runs (122 atoms): 122 to 554 s each on 4 vCPUs (AMD EPYC).", "r²SCAN+rVV10 relaxation in VASP, with any trials of other spin states, 7 runs (122 to 123 atoms): 945 to 11,182 s each on 16 vCPUs (AMD EPYC, Intel Xeon).", "a search for resting places and paths, by the learned potential PET-MAD-S 1.6 (123 atoms): 184 s on 8 vCPUs (Intel Xeon).", "r²SCAN+rVV10 relaxation of one image across its path, in VASP, 13 runs (123 atoms): 323 to 964 s each on 16 vCPUs (AMD EPYC, Intel Xeon).", "r²SCAN+rVV10 search for a saddle in VASP, with the guest's vibrations and any trials of other spin states there (123 atoms): 1,765 s on 16 vCPUs (AMD EPYC).", "single points in VASP, with any trials of other spin states, by r²SCAN+rVV10, rev-vdW-DF2, RPBE+D3(0), 3 runs (122 to 123 atoms): 1,787 to 2,032 s each on 16 vCPUs (AMD EPYC).", "single points in VASP, with any trials of other spin states, by r²SCAN+rVV10, HSE06+D3(BJ), 3 runs (122 to 123 atoms): 1,267 to 1,648 s each on 32 vCPUs (AMD EPYC, Intel Xeon).", "single points in VASP, with any trials of other spin states, by r²SCAN+rVV10 (122 atoms): 870 s on 16 vCPUs (AMD EPYC).", "single points in VASP, with any trials of other spin states, by r²SCAN+rVV10, rev-vdW-DF2, RPBE+D3(0) (1 atoms): 197 s on 8 vCPUs (AMD EPYC).", "single points in VASP, with any trials of other spin states, by r²SCAN+rVV10, HSE06+D3(BJ) (1 atoms): 179 s on 8 vCPUs (AMD EPYC).", "single points in VASP, with any trials of other spin states, by r²SCAN+rVV10 (1 atoms): 55 s on 8 vCPUs (AMD EPYC)."]}